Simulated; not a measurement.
{"material": "amorphous Ca₀.₈Ti₀.₂O₁.₂ on 4H-SiC", "family": "amorphous insulators on GaN and silicon carbide", "design": {"channel": "4H-SiC", "host": "Ca", "guest": "Ti", "share": 0.2, "nitrogen": 0}, "what": "one periodic stack of amorphous Ca₀.₈Ti₀.₂O₁.₂ and 4H-SiC(0001), with two interfaces", "formula": "Ca36Ti9C120H24O66Si120", "method": "Quenched from the melt with the learned potential PET-MAD, and partly relaxed in r²SCAN with the channel's inner planes held. The barriers use this stack's line-up, HSE06 edges for the channel, and dielectric-dependent PBE0 edges for the vibrating glass. The channel is two mirrored halves, whose backs are capped with hydrogen and face each other across a gap.", "check_against_measurements": {"summary": "Barriers for holes were compared with 18 photoemission values from three groups, mostly of simple oxides on GaN. A change of insulator within one group's values was 0.63 eV off, against 1.03 eV for predicting no change, but among the metal oxides alone it was hardly better than predicting no change. Barriers for electrons failed the same check (1.6 eV off, no better than no change), and oxynitrides, the interface's own dipole and the other properties are unchecked.", "properties": {"barrier for holes": {"bar": "missed, with an error in a change of 0.63 eV, where 0.5 was allowed and predicting no change gives 1.03", "least_change_taken_as_resolved": "0.65 eV"}}, "failed": {"barrier for electrons": "an error in a change of 1.63 eV, against a bar of 0.50 and 1.60 for predicting no change"}}, "known_limit": "Against 12 measured cases on GaN and SiC, ten of this method's conduction edges were within about 0.8 eV, as often high as low. MgO's was about 3 eV too low, and that of an oxide of Al and Ti 1.5 eV too high. So a change in the barrier for electrons between insulators was no better than predicting none.", "caveats": ["By our own rule, a cell is partly crystallised if its cations' strongest Bragg peak is over half a perfect crystal's. Glassy ones have 0.15 to 0.4 of it, and some lie between.", "The hybrid's gaps of these glasses can miss those of real films by about 2 eV either way. Silica's is 9.9 eV against a measured 8.9 (Afanas'ev and Stesmans, 2000), and MgO's barriers on GaN are 2.3 eV for holes and 0.1 for electrons, against a measured 1.2 and 2.8 (Supardan and colleagues, 2019)."], "quench_ps": 13.8, "partly_crystallised": false, "strongest_bragg_peak_of_the_cations": 0.263, "barriers_ev": {"electrons": 0.154, "holes": 2.103}, "r2scan_gap_at_one_k_point_ev": 1.725, "largest_force_left_ev_angstrom": 0.106, "structure_from_learned_potential": {"lattice_angstrom": [[9.228, 5.328, 0.0], [-9.228, 5.328, 0.0], [0.0, 0.0, 50.645]], "sites_fractional": [["Si", 0.003, 0.5014, 0.5433], ["Si", 0.1694, 0.8355, 0.542], ["Si", 0.0019, 0.0061, 0.5427], ["Si", 0.1648, 0.3354, 0.5425], ["Si", 0.3402, 0.6752, 0.5406], ["Si", 0.3354, 0.1685, 0.542], ["Si", 0.4953, 0.4991, 0.5436], ["Si", 0.6742, 0.8355, 0.5421], ["Si", 0.4996, 0.0034, 0.5395], ["Si", 0.6649, 0.34, 0.5439], ["Si", 0.8334, 0.6674, 0.5339], ["Si", 0.8318, 0.1703, 0.5413], ["C", 0.1681, 0.669, 0.5295], ["C", 0.3309, 1.0, 0.5282], ["C", 0.1682, 0.1698, 0.5293], ["C", 0.3334, 0.5035, 0.5296], ["C", 0.5074, 0.8383, 0.5283], ["C", 0.5005, 0.3374, 0.5294], ["C", 0.6648, 0.665, 0.529], ["C", 0.8356, 0.0031, 0.5289], ["C", 0.6657, 0.1733, 0.529], ["C", 0.8354, 0.5008, 0.5295], ["C", 0.0019, 0.8362, 0.5297], ["C", 0.0, 0.3365, 0.529], ["Si", 0.1671, 0.6667, 0.4918], ["Si", 0.3327, 0.9999, 0.4913], ["Si", 0.1668, 0.1677, 0.4921], ["Si", 0.3329, 0.4999, 0.492], ["Si", 0.5017, 0.8344, 0.4913], ["Si", 0.4997, 0.3338, 0.4922], ["Si", 0.665, 0.6659, 0.491], ["Si", 0.8338, 0.0012, 0.4918], ["Si", 0.6662, 0.1682, 0.4918], ["Si", 0.8334, 0.4986, 0.4912], ["Si", 0.0014, 0.8348, 0.4911], ["Si", 0.0005, 0.334, 0.4919], ["C", 0.1667, 0.5, 0.4791], ["C", 0.3333, 0.8333, 0.4791], ["C", 0.1667, 1.0, 0.4791], ["C", 0.3333, 0.3333, 0.4791], ["C", 0.5, 0.6667, 0.4791], ["C", 0.5, 0.1667, 0.4791], ["C", 0.6667, 0.5, 0.4791], ["C", 0.8333, 0.8333, 0.4791], ["C", 0.6667, 1.0, 0.4791], ["C", 0.8333, 0.3333, 0.4791], ["C", 0.0, 0.6667, 0.4791], ["C", 0.0, 0.1667, 0.4791], ["Si", 0.1667, 0.5, 0.4417], ["Si", 0.3333, 0.8333, 0.4417], ["Si", 0.1667, 1.0, 0.4417], ["Si", 0.3333, 0.3333, 0.4417], ["Si", 0.5, 0.6667, 0.4417], ["Si", 0.5, 0.1667, 0.4417], ["Si", 0.6667, 0.5, 0.4417], ["Si", 0.8333, 0.8333, 0.4417], ["Si", 0.6667, 1.0, 0.4417], ["Si", 0.8333, 0.3333, 0.4417], ["Si", 0.0, 0.6667, 0.4417], ["Si", 0.0, 0.1667, 0.4417], ["C", 0.1667, 0.6667, 0.4292], ["C", 0.3333, 0.0, 0.4292], ["C", 0.1667, 0.1667, 0.4292], ["C", 0.3333, 0.5, 0.4292], ["C", 0.5, 0.8333, 0.4292], ["C", 0.5, 0.3333, 0.4292], ["C", 0.6667, 0.6667, 0.4292], ["C", 0.8333, 0.0, 0.4292], ["C", 0.6667, 0.1667, 0.4292], ["C", 0.8333, 0.5, 0.4292], ["C", 0.0, 0.8333, 0.4292], ["C", 0.0, 0.3333, 0.4292], ["Si", 0.1667, 0.6667, 0.3919], ["Si", 0.3333, 0.0, 0.3919], ["Si", 0.1667, 0.1667, 0.3919], ["Si", 0.3333, 0.5, 0.3919], ["Si", 0.5, 0.8333, 0.3919], ["Si", 0.5, 0.3333, 0.3919], ["Si", 0.6667, 0.6667, 0.3919], ["Si", 0.8333, 0.0, 0.3919], ["Si", 0.6667, 0.1667, 0.3919], ["Si", 0.8333, 0.5, 0.3919], ["Si", 0.0, 0.8333, 0.3919], ["Si", 0.0, 0.3333, 0.3919], ["C", 1.0, 0.5, 0.3796], ["C", 0.1667, 0.8333, 0.3796], ["C", 0.0, 0.0, 0.3796], ["C", 0.1667, 0.3333, 0.3796], ["C", 0.3333, 0.6667, 0.3796], ["C", 0.3333, 0.1667, 0.3796], ["C", 0.5, 0.5, 0.3796], ["C", 0.6667, 0.8333, 0.3796], ["C", 0.5, 1.0, 0.3796], ["C", 0.6667, 0.3333, 0.3796], ["C", 0.8333, 0.6667, 0.3796], ["C", 0.8333, 0.1667, 0.3796], ["Si", 1.0, 0.5, 0.3422], ["Si", 0.1667, 0.8333, 0.3422], ["Si", 0.0, 0.0, 0.3422], ["Si", 0.1667, 0.3333, 0.3422], ["Si", 0.3333, 0.6667, 0.3422], ["Si", 0.3333, 0.1667, 0.3422], ["Si", 0.5, 0.5, 0.3422], ["Si", 0.6667, 0.8333, 0.3422], ["Si", 0.5, 1.0, 0.3422], ["Si", 0.6667, 0.3333, 0.3422], ["Si", 0.8333, 0.6667, 0.3422], ["Si", 0.8333, 0.1667, 0.3422], ["C", 0.1667, 0.6667, 0.3298], ["C", 0.3333, 0.0, 0.3298], ["C", 0.1667, 0.1667, 0.3298], ["C", 0.3333, 0.5, 0.3298], ["C", 0.5, 0.8333, 0.3298], ["C", 0.5, 0.3333, 0.3298], ["C", 0.6667, 0.6667, 0.3298], ["C", 0.8333, 0.0, 0.3298], ["C", 0.6667, 0.1667, 0.3298], ["C", 0.8333, 0.5, 0.3298], ["C", 0.0, 0.8333, 0.3298], ["C", 0.0, 0.3333, 0.3298], ["H", 0.1667, 0.6667, 0.3087], ["H", 0.3333, 0.0, 0.3087], ["H", 0.1667, 0.1667, 0.3087], ["H", 0.3333, 0.5, 0.3087], ["H", 0.5, 0.8333, 0.3087], ["H", 0.5, 0.3333, 0.3087], ["H", 0.6667, 0.6667, 0.3087], ["H", 0.8333, 0.0, 0.3087], ["H", 0.6667, 0.1667, 0.3087], ["H", 0.8333, 0.5, 0.3087], ["H", 0.0, 0.8333, 0.3087], ["H", 0.0, 0.3333, 0.3087], ["Si", 0.0005, 0.5001, 0.9976], ["Si", 0.1726, 0.8389, 0.9993], ["Si", 0.0014, 0.0052, 0.0005], ["Si", 0.1626, 0.3299, 0.9996], ["Si", 0.3345, 0.667, 0.0073], ["Si", 0.333, 0.1722, 0.9987], ["Si", 0.5017, 0.4982, 0.0004], ["Si", 0.6693, 0.8298, 0.998], ["Si", 0.5004, 0.0015, 0.9992], ["Si", 0.6652, 0.3327, 0.9985], ["Si", 0.8371, 0.6672, 0.9993], ["Si", 0.8351, 0.166, 0.9992], ["C", 0.1668, 0.6675, 0.0119], ["C", 0.3361, 0.0044, 0.012], ["C", 0.1675, 0.1694, 0.0131], ["C", 0.3322, 0.4979, 0.0121], ["C", 0.5029, 0.834, 0.0119], ["C", 0.5002, 0.3336, 0.0126], ["C", 0.6679, 0.6658, 0.012], ["C", 0.8311, 0.998, 0.0122], ["C", 0.6679, 0.166, 0.0117], ["C", 0.8355, 0.4999, 0.0116], ["C", 0.0036, 0.8363, 0.0118], ["C", 0.0001, 0.3347, 0.0118], ["Si", 0.1655, 0.6667, 0.0501], ["Si", 0.3339, 0.0018, 0.0492], ["Si", 0.1667, 0.1669, 0.0498], ["Si", 0.3328, 0.4985, 0.0503], ["Si", 0.5016, 0.8345, 0.0501], ["Si", 0.5005, 0.3332, 0.0495], ["Si", 0.6676, 0.6666, 0.0493], ["Si", 0.8328, 0.9995, 0.0494], ["Si", 0.667, 0.167, 0.0491], ["Si", 0.8334, 0.4994, 0.049], ["Si", 0.0007, 0.8342, 0.0492], ["Si", 0.9992, 0.3331, 0.0492], ["C", 0.1667, 0.5, 0.062], ["C", 0.3333, 0.8333, 0.062], ["C", 0.1667, 1.0, 0.062], ["C", 0.3333, 0.3333, 0.062], ["C", 0.5, 0.6667, 0.062], ["C", 0.5, 0.1667, 0.062], ["C", 0.6667, 0.5, 0.062], ["C", 0.8333, 0.8333, 0.062], ["C", 0.6667, 1.0, 0.062], ["C", 0.8333, 0.3333, 0.062], ["C", 0.0, 0.6667, 0.062], ["C", 0.0, 0.1667, 0.062], ["Si", 0.1667, 0.5, 0.0994], ["Si", 0.3333, 0.8333, 0.0994], ["Si", 0.1667, 1.0, 0.0994], ["Si", 0.3333, 0.3333, 0.0994], ["Si", 0.5, 0.6667, 0.0994], ["Si", 0.5, 0.1667, 0.0994], ["Si", 0.6667, 0.5, 0.0994], ["Si", 0.8333, 0.8333, 0.0994], ["Si", 0.6667, 1.0, 0.0994], ["Si", 0.8333, 0.3333, 0.0994], ["Si", 0.0, 0.6667, 0.0994], ["Si", 0.0, 0.1667, 0.0994], ["C", 0.1667, 0.6667, 0.1119], ["C", 0.3333, 0.0, 0.1119], ["C", 0.1667, 0.1667, 0.1119], ["C", 0.3333, 0.5, 0.1119], ["C", 0.5, 0.8333, 0.1119], ["C", 0.5, 0.3333, 0.1119], ["C", 0.6667, 0.6667, 0.1119], ["C", 0.8333, 0.0, 0.1119], ["C", 0.6667, 0.1667, 0.1119], ["C", 0.8333, 0.5, 0.1119], ["C", 0.0, 0.8333, 0.1119], ["C", 0.0, 0.3333, 0.1119], ["Si", 0.1667, 0.6667, 0.1492], ["Si", 0.3333, 0.0, 0.1492], ["Si", 0.1667, 0.1667, 0.1492], ["Si", 0.3333, 0.5, 0.1492], ["Si", 0.5, 0.8333, 0.1492], ["Si", 0.5, 0.3333, 0.1492], ["Si", 0.6667, 0.6667, 0.1492], ["Si", 0.8333, 0.0, 0.1492], ["Si", 0.6667, 0.1667, 0.1492], ["Si", 0.8333, 0.5, 0.1492], ["Si", 0.0, 0.8333, 0.1492], ["Si", 0.0, 0.3333, 0.1492], ["C", 1.0, 0.5, 0.1615], ["C", 0.1667, 0.8333, 0.1615], ["C", 0.0, 0.0, 0.1615], ["C", 0.1667, 0.3333, 0.1615], ["C", 0.3333, 0.6667, 0.1615], ["C", 0.3333, 0.1667, 0.1615], ["C", 0.5, 0.5, 0.1615], ["C", 0.6667, 0.8333, 0.1615], ["C", 0.5, 1.0, 0.1615], ["C", 0.6667, 0.3333, 0.1615], ["C", 0.8333, 0.6667, 0.1615], ["C", 0.8333, 0.1667, 0.1615], ["Si", 1.0, 0.5, 0.1989], ["Si", 0.1667, 0.8333, 0.1989], ["Si", 0.0, 0.0, 0.1989], ["Si", 0.1667, 0.3333, 0.1989], ["Si", 0.3333, 0.6667, 0.1989], ["Si", 0.3333, 0.1667, 0.1989], ["Si", 0.5, 0.5, 0.1989], ["Si", 0.6667, 0.8333, 0.1989], ["Si", 0.5, 1.0, 0.1989], ["Si", 0.6667, 0.3333, 0.1989], ["Si", 0.8333, 0.6667, 0.1989], ["Si", 0.8333, 0.1667, 0.1989], ["C", 0.1667, 0.6667, 0.2113], ["C", 0.3333, 0.0, 0.2113], ["C", 0.1667, 0.1667, 0.2113], ["C", 0.3333, 0.5, 0.2113], ["C", 0.5, 0.8333, 0.2113], ["C", 0.5, 0.3333, 0.2113], ["C", 0.6667, 0.6667, 0.2113], ["C", 0.8333, 0.0, 0.2113], ["C", 0.6667, 0.1667, 0.2113], ["C", 0.8333, 0.5, 0.2113], ["C", 0.0, 0.8333, 0.2113], ["C", 0.0, 0.3333, 0.2113], ["H", 0.1667, 0.6667, 0.2324], ["H", 0.3333, 0.0, 0.2324], ["H", 0.1667, 0.1667, 0.2324], ["H", 0.3333, 0.5, 0.2324], ["H", 0.5, 0.8333, 0.2324], ["H", 0.5, 0.3333, 0.2324], ["H", 0.6667, 0.6667, 0.2324], ["H", 0.8333, 0.0, 0.2324], ["H", 0.6667, 0.1667, 0.2324], ["H", 0.8333, 0.5, 0.2324], ["H", 0.0, 0.8333, 0.2324], ["H", 0.0, 0.3333, 0.2324], ["Ca", 0.0148, 0.856, 0.9438], ["Ca", 0.218, 0.8141, 0.8775], ["O", 0.6691, 0.3631, 0.5758], ["O", 0.4506, 0.9571, 0.6214], ["Ca", 0.2318, 0.1373, 0.7255], ["O", 0.4891, 0.5073, 0.5755], ["O", 0.9107, 0.6615, 0.7907], ["O", 0.0236, 0.1641, 0.8643], ["Ca", 0.19, 0.677, 0.9383], ["Ca", 0.3126, 0.5219, 0.6015], ["Ca", 0.5734, 0.3626, 0.8898], ["O", 0.2618, 0.8293, 0.685], ["Ti", 0.8399, 0.3867, 0.6613], ["Ca", 0.993, 0.1101, 0.6539], ["Ca", 0.7142, 0.9413, 0.7145], ["O", 0.0042, 0.0241, 0.9686], ["O", 0.5694, 0.579, 0.6909], ["O", 0.705, 0.8759, 0.6716], ["Ca", 0.0645, 0.2944, 0.7038], ["O", 0.5726, 0.0658, 0.6988], ["O", 0.0741, 0.9775, 0.6317], ["O", 0.664, 0.8222, 0.9659], ["O", 0.1923, 0.9027, 0.9143], ["O", 0.9912, 0.7575, 0.8633], ["Ca", 0.3299, 0.3795, 0.6602], ["O", 0.9571, 0.0011, 0.9191], ["O", 0.3322, 0.5779, 0.9374], ["O", 0.8029, 0.5606, 0.9109], ["Ti", 0.5648, 0.0746, 0.8832], ["O", 0.4979, 0.9888, 0.9673], ["Ti", 0.3365, 0.4151, 0.942], ["O", 0.215, 0.3263, 0.7394], ["Ca", 0.8963, 0.1733, 0.827], ["Ti", 0.4023, 0.9165, 0.7109], ["O", 0.9879, 0.5106, 0.6411], ["O", 0.8697, 0.1598, 0.7316], ["O", 0.4854, 0.9959, 0.5716], ["O", 0.4864, 0.4918, 0.9683], ["O", 0.4677, 0.4569, 0.914], ["Ca", 0.7381, 0.5782, 0.7183], ["O", 0.0326, 0.5409, 0.7482], ["Ca", 0.2648, 0.0384, 0.6553], ["Ca", 0.376, 0.558, 0.7209], ["Ca", 0.8932, 0.569, 0.83], ["O", 0.4646, 0.6094, 0.6399], ["O", 0.3461, 0.1646, 0.5735], ["O", 0.9092, 0.22, 0.9185], ["Ca", 0.592, 0.4709, 0.6104], ["O", 0.7126, 0.1174, 0.8601], ["O", 0.4688, 0.8022, 0.7248], ["Ti", 0.0106, 0.1617, 0.941], ["Ca", 0.0907, 0.3602, 0.8899], ["O", 0.0144, 0.5105, 0.9656], ["O", 0.0074, 0.9993, 0.5742], ["Ca", 0.0831, 0.7397, 0.7224], ["O", 0.9987, 0.5033, 0.5753], ["O", 0.693, 0.2808, 0.6385], ["O", 0.1832, 0.163, 0.6847], ["Ca", 0.1473, 0.0715, 0.8895], ["Ti", 0.3285, 0.834, 0.5943], ["Ca", 0.6546, 0.0548, 0.6548], ["Ca", 0.82, 0.3669, 0.9383], ["O", 0.1854, 0.2628, 0.9196], ["O", 0.6141, 0.2, 0.9114], ["O", 0.4005, 0.2588, 0.6304], ["O", 0.7125, 0.5207, 0.8585], ["O", 0.1732, 0.8312, 0.5752], ["Ti", 0.6302, 0.689, 0.6598], ["Ca", 0.3886, 0.0671, 0.9404], ["O", 0.821, 0.0588, 0.6247], ["O", 0.7321, 0.4219, 0.7509], ["O", 0.7486, 0.6673, 0.635], ["O", 0.6892, 0.8257, 0.5737], ["Ti", 0.8929, 0.5016, 0.772], ["Ca", 0.9224, 0.8692, 0.7755], ["O", 0.3582, 0.704, 0.5729], ["O", 0.2258, 0.6878, 0.616], ["O", 0.8235, 0.4729, 0.6921], ["Ca", 0.8162, 0.0092, 0.8859], ["O", 0.821, 0.1699, 0.5728], ["Ca", 0.6577, 0.9836, 0.5944], ["O", 0.8484, 0.1669, 0.9668], ["Ca", 0.5147, 0.1775, 0.6026], ["O", 0.8423, 0.6735, 0.9675], ["O", 0.91, 0.3917, 0.8001], ["O", 0.2386, 0.4943, 0.6878], ["Ca", 0.6639, 0.9966, 0.9417], ["O", 0.6573, 0.3267, 0.9671], ["Ca", 0.1906, 0.1702, 0.6014], ["Ca", 0.0158, 0.2679, 0.7657], ["O", 0.5382, 0.9105, 0.9005], ["O", 0.2907, 0.9602, 0.7326], ["Ca", 0.4493, 0.6643, 0.8972], ["O", 0.4011, 0.0765, 0.8728], ["O", 0.2151, 0.6102, 0.8891], ["O", 0.1509, 0.3244, 0.6303], ["O", 0.1846, 0.838, 0.9675], ["Ca", 0.8665, 0.8815, 0.6084], ["Ca", 0.6689, 0.6329, 0.94], ["Ca", 0.2257, 0.6342, 0.6587], ["O", 0.3268, 0.1837, 0.967], ["Ca", 0.0032, 0.6481, 0.6069], ["O", 0.8703, 0.2434, 0.6753], ["Ca", 0.7519, 0.2732, 0.7195], ["Ca", 0.9637, 0.3082, 0.6049], ["O", 0.1591, 0.3367, 0.5745], ["Ti", 0.8163, 0.6669, 0.8815], ["O", 0.9101, 0.7998, 0.7331], ["O", 0.1619, 0.324, 0.9671], ["O", 0.7118, 0.7549, 0.8915], ["O", 0.9441, 0.0752, 0.7927]]}, "structure_after_r2scan": {"lattice_angstrom": [[9.228, 5.328, 0.0], [-9.228, 5.328, 0.0], [0.0, 0.0, 50.645]], "sites_fractional": [["Si", 0.0017, 0.499, 0.5428], ["Si", 0.1683, 0.8332, 0.5416], ["Si", 0.0001, 0.0033, 0.5426], ["Si", 0.1633, 0.3328, 0.5423], ["Si", 0.3387, 0.6727, 0.5403], ["Si", 0.3346, 0.1669, 0.5418], ["Si", 0.4943, 0.497, 0.5434], ["Si", 0.6728, 0.8331, 0.5418], ["Si", 0.498, 0.0009, 0.5393], ["Si", 0.6641, 0.338, 0.5435], ["Si", 0.8323, 0.6658, 0.5339], ["Si", 0.8304, 0.1675, 0.5411], ["C", 0.1672, 0.667, 0.5293], ["C", 0.3301, 0.9986, 0.5282], ["C", 0.1672, 0.1676, 0.5294], ["C", 0.3321, 0.5014, 0.5296], ["C", 0.5059, 0.8361, 0.5283], ["C", 0.4995, 0.3355, 0.5293], ["C", 0.6637, 0.6631, 0.5289], ["C", 0.8345, 0.0012, 0.5288], ["C", 0.6646, 0.1709, 0.5291], ["C", 0.8345, 0.4994, 0.5294], ["C", 0.0009, 0.8344, 0.5296], ["C", 0.9986, 0.3337, 0.5289], ["Si", 0.167, 0.6663, 0.4918], ["Si", 0.3326, 0.9996, 0.4913], ["Si", 0.1665, 0.1673, 0.4921], ["Si", 0.3327, 0.4994, 0.492], ["Si", 0.5017, 0.8342, 0.4914], ["Si", 0.4995, 0.3334, 0.4921], ["Si", 0.665, 0.6655, 0.491], ["Si", 0.8337, 0.0009, 0.4918], ["Si", 0.6658, 0.1677, 0.4918], ["Si", 0.8332, 0.4987, 0.4911], ["Si", 0.0011, 0.8343, 0.491], ["Si", 0.0002, 0.3335, 0.4919], ["C", 0.1667, 0.5, 0.4791], ["C", 0.3333, 0.8333, 0.4791], ["C", 0.1667, 1.0, 0.4791], ["C", 0.3333, 0.3333, 0.4791], ["C", 0.5, 0.6667, 0.4791], ["C", 0.5, 0.1667, 0.4791], ["C", 0.6667, 0.5, 0.4791], ["C", 0.8333, 0.8333, 0.4791], ["C", 0.6667, 1.0, 0.4791], ["C", 0.8333, 0.3333, 0.4791], ["C", 0.0, 0.6667, 0.4791], ["C", 0.0, 0.1667, 0.4791], ["Si", 0.1667, 0.5, 0.4417], ["Si", 0.3333, 0.8333, 0.4417], ["Si", 0.1667, 1.0, 0.4417], ["Si", 0.3333, 0.3333, 0.4417], ["Si", 0.5, 0.6667, 0.4417], ["Si", 0.5, 0.1667, 0.4417], ["Si", 0.6667, 0.5, 0.4417], ["Si", 0.8333, 0.8333, 0.4417], ["Si", 0.6667, 1.0, 0.4417], ["Si", 0.8333, 0.3333, 0.4417], ["Si", 0.0, 0.6667, 0.4417], ["Si", 0.0, 0.1667, 0.4417], ["C", 0.1667, 0.6667, 0.4292], ["C", 0.3333, 0.0, 0.4292], ["C", 0.1667, 0.1667, 0.4292], ["C", 0.3333, 0.5, 0.4292], ["C", 0.5, 0.8333, 0.4292], ["C", 0.5, 0.3333, 0.4292], ["C", 0.6667, 0.6667, 0.4292], ["C", 0.8333, 0.0, 0.4292], ["C", 0.6667, 0.1667, 0.4292], ["C", 0.8333, 0.5, 0.4292], ["C", 0.0, 0.8333, 0.4292], ["C", 0.0, 0.3333, 0.4292], ["Si", 0.1667, 0.6667, 0.3919], ["Si", 0.3333, 0.0, 0.3919], ["Si", 0.1667, 0.1667, 0.3919], ["Si", 0.3333, 0.5, 0.3919], ["Si", 0.5, 0.8333, 0.3919], ["Si", 0.5, 0.3333, 0.3919], ["Si", 0.6667, 0.6667, 0.3919], ["Si", 0.8333, 0.0, 0.3919], ["Si", 0.6667, 0.1667, 0.3919], ["Si", 0.8333, 0.5, 0.3919], ["Si", 0.0, 0.8333, 0.3919], ["Si", 0.0, 0.3333, 0.3919], ["C", 1.0, 0.5, 0.3796], ["C", 0.1667, 0.8333, 0.3796], ["C", 0.0, 0.0, 0.3796], ["C", 0.1667, 0.3333, 0.3796], ["C", 0.3333, 0.6667, 0.3796], ["C", 0.3333, 0.1667, 0.3796], ["C", 0.5, 0.5, 0.3796], ["C", 0.6667, 0.8333, 0.3796], ["C", 0.5, 1.0, 0.3796], ["C", 0.6667, 0.3333, 0.3796], ["C", 0.8333, 0.6667, 0.3796], ["C", 0.8333, 0.1667, 0.3796], ["Si", 1.0, 0.5, 0.3422], ["Si", 0.1667, 0.8333, 0.3422], ["Si", 0.0, 0.0, 0.3422], ["Si", 0.1667, 0.3333, 0.3422], ["Si", 0.3333, 0.6667, 0.3422], ["Si", 0.3333, 0.1667, 0.3422], ["Si", 0.5, 0.5, 0.3422], ["Si", 0.6667, 0.8333, 0.3422], ["Si", 0.5, 1.0, 0.3422], ["Si", 0.6667, 0.3333, 0.3422], ["Si", 0.8333, 0.6667, 0.3422], ["Si", 0.8333, 0.1667, 0.3422], ["C", 0.1667, 0.6667, 0.3298], ["C", 0.3333, 0.0, 0.3298], ["C", 0.1667, 0.1667, 0.3298], ["C", 0.3333, 0.5, 0.3298], ["C", 0.5, 0.8333, 0.3298], ["C", 0.5, 0.3333, 0.3298], ["C", 0.6667, 0.6667, 0.3298], ["C", 0.8333, 0.0, 0.3298], ["C", 0.6667, 0.1667, 0.3298], ["C", 0.8333, 0.5, 0.3298], ["C", 0.0, 0.8333, 0.3298], ["C", 0.0, 0.3333, 0.3298], ["H", 0.1667, 0.6667, 0.3087], ["H", 0.3333, 0.0, 0.3087], ["H", 0.1667, 0.1667, 0.3087], ["H", 0.3333, 0.5, 0.3087], ["H", 0.5, 0.8333, 0.3087], ["H", 0.5, 0.3333, 0.3087], ["H", 0.6667, 0.6667, 0.3087], ["H", 0.8333, 0.0, 0.3087], ["H", 0.6667, 0.1667, 0.3087], ["H", 0.8333, 0.5, 0.3087], ["H", 0.0, 0.8333, 0.3087], ["H", 0.0, 0.3333, 0.3087], ["Si", 0.9984, 0.4973, 0.9979], ["Si", 0.172, 0.8369, 0.9991], ["Si", 0.0003, 0.0038, 0.0008], ["Si", 0.1611, 0.3282, 0.0], ["Si", 0.3342, 0.6659, 0.0069], ["Si", 0.3321, 0.1706, 0.9987], ["Si", 0.5004, 0.4963, 0.0007], ["Si", 0.668, 0.8275, 0.9982], ["Si", 0.4998, 0.9996, 0.9995], ["Si", 0.6635, 0.3312, 0.9987], ["Si", 0.8353, 0.6644, 0.9992], ["Si", 0.8336, 0.1642, 0.9995], ["C", 0.1659, 0.6657, 0.0117], ["C", 0.3351, 0.0028, 0.0118], ["C", 0.1668, 0.1677, 0.0131], ["C", 0.3312, 0.4968, 0.0121], ["C", 0.5023, 0.8325, 0.012], ["C", 0.499, 0.3319, 0.0127], ["C", 0.6672, 0.6639, 0.012], ["C", 0.8302, 0.9966, 0.0123], ["C", 0.667, 0.1651, 0.0117], ["C", 0.834, 0.4981, 0.0116], ["C", 0.0025, 0.8345, 0.0115], ["C", 0.9987, 0.3327, 0.0119], ["Si", 0.1656, 0.6663, 0.0501], ["Si", 0.3337, 0.0015, 0.0492], ["Si", 0.1666, 0.1667, 0.0498], ["Si", 0.3326, 0.4985, 0.0504], ["Si", 0.5013, 0.834, 0.0501], ["Si", 0.5003, 0.3328, 0.0495], ["Si", 0.6675, 0.6662, 0.0493], ["Si", 0.8324, 0.999, 0.0494], ["Si", 0.6667, 0.1668, 0.0491], ["Si", 0.8331, 0.4989, 0.049], ["Si", 0.0007, 0.834, 0.0491], ["Si", 0.9989, 0.3327, 0.0493], ["C", 0.1667, 0.5, 0.062], ["C", 0.3333, 0.8333, 0.062], ["C", 0.1667, 1.0, 0.062], ["C", 0.3333, 0.3333, 0.062], ["C", 0.5, 0.6667, 0.062], ["C", 0.5, 0.1667, 0.062], ["C", 0.6667, 0.5, 0.062], ["C", 0.8333, 0.8333, 0.062], ["C", 0.6667, 1.0, 0.062], ["C", 0.8333, 0.3333, 0.062], ["C", 0.0, 0.6667, 0.062], ["C", 0.0, 0.1667, 0.062], ["Si", 0.1667, 0.5, 0.0994], ["Si", 0.3333, 0.8333, 0.0994], ["Si", 0.1667, 1.0, 0.0994], ["Si", 0.3333, 0.3333, 0.0994], ["Si", 0.5, 0.6667, 0.0994], ["Si", 0.5, 0.1667, 0.0994], ["Si", 0.6667, 0.5, 0.0994], ["Si", 0.8333, 0.8333, 0.0994], ["Si", 0.6667, 1.0, 0.0994], ["Si", 0.8333, 0.3333, 0.0994], ["Si", 0.0, 0.6667, 0.0994], ["Si", 0.0, 0.1667, 0.0994], ["C", 0.1667, 0.6667, 0.1119], ["C", 0.3333, 0.0, 0.1119], ["C", 0.1667, 0.1667, 0.1119], ["C", 0.3333, 0.5, 0.1119], ["C", 0.5, 0.8333, 0.1119], ["C", 0.5, 0.3333, 0.1119], ["C", 0.6667, 0.6667, 0.1119], ["C", 0.8333, 0.0, 0.1119], ["C", 0.6667, 0.1667, 0.1119], ["C", 0.8333, 0.5, 0.1119], ["C", 0.0, 0.8333, 0.1119], ["C", 0.0, 0.3333, 0.1119], ["Si", 0.1667, 0.6667, 0.1492], ["Si", 0.3333, 0.0, 0.1492], ["Si", 0.1667, 0.1667, 0.1492], ["Si", 0.3333, 0.5, 0.1492], ["Si", 0.5, 0.8333, 0.1492], ["Si", 0.5, 0.3333, 0.1492], ["Si", 0.6667, 0.6667, 0.1492], ["Si", 0.8333, 0.0, 0.1492], ["Si", 0.6667, 0.1667, 0.1492], ["Si", 0.8333, 0.5, 0.1492], ["Si", 0.0, 0.8333, 0.1492], ["Si", 0.0, 0.3333, 0.1492], ["C", 1.0, 0.5, 0.1615], ["C", 0.1667, 0.8333, 0.1615], ["C", 0.0, 0.0, 0.1615], ["C", 0.1667, 0.3333, 0.1615], ["C", 0.3333, 0.6667, 0.1615], ["C", 0.3333, 0.1667, 0.1615], ["C", 0.5, 0.5, 0.1615], ["C", 0.6667, 0.8333, 0.1615], ["C", 0.5, 1.0, 0.1615], ["C", 0.6667, 0.3333, 0.1615], ["C", 0.8333, 0.6667, 0.1615], ["C", 0.8333, 0.1667, 0.1615], ["Si", 1.0, 0.5, 0.1989], ["Si", 0.1667, 0.8333, 0.1989], ["Si", 0.0, 0.0, 0.1989], ["Si", 0.1667, 0.3333, 0.1989], ["Si", 0.3333, 0.6667, 0.1989], ["Si", 0.3333, 0.1667, 0.1989], ["Si", 0.5, 0.5, 0.1989], ["Si", 0.6667, 0.8333, 0.1989], ["Si", 0.5, 1.0, 0.1989], ["Si", 0.6667, 0.3333, 0.1989], ["Si", 0.8333, 0.6667, 0.1989], ["Si", 0.8333, 0.1667, 0.1989], ["C", 0.1667, 0.6667, 0.2113], ["C", 0.3333, 0.0, 0.2113], ["C", 0.1667, 0.1667, 0.2113], ["C", 0.3333, 0.5, 0.2113], ["C", 0.5, 0.8333, 0.2113], ["C", 0.5, 0.3333, 0.2113], ["C", 0.6667, 0.6667, 0.2113], ["C", 0.8333, 0.0, 0.2113], ["C", 0.6667, 0.1667, 0.2113], ["C", 0.8333, 0.5, 0.2113], ["C", 0.0, 0.8333, 0.2113], ["C", 0.0, 0.3333, 0.2113], ["H", 0.1667, 0.6667, 0.2324], ["H", 0.3333, 0.0, 0.2324], ["H", 0.1667, 0.1667, 0.2324], ["H", 0.3333, 0.5, 0.2324], ["H", 0.5, 0.8333, 0.2324], ["H", 0.5, 0.3333, 0.2324], ["H", 0.6667, 0.6667, 0.2324], ["H", 0.8333, 0.0, 0.2324], ["H", 0.6667, 0.1667, 0.2324], ["H", 0.8333, 0.5, 0.2324], ["H", 0.0, 0.8333, 0.2324], ["H", 0.0, 0.3333, 0.2324], ["Ca", 0.0105, 0.8528, 0.9446], ["Ca", 0.1999, 0.7939, 0.8767], ["O", 0.6679, 0.3595, 0.5755], ["O", 0.4453, 0.9509, 0.6215], ["Ca", 0.2594, 0.1517, 0.725], ["O", 0.487, 0.5027, 0.5754], ["O", 0.8622, 0.6205, 0.7895], ["O", 0.0157, 0.1476, 0.8644], ["Ca", 0.1832, 0.6641, 0.9389], ["Ca", 0.3097, 0.5167, 0.601], ["Ca", 0.5626, 0.3423, 0.8922], ["O", 0.241, 0.8044, 0.6846], ["Ti", 0.8289, 0.3704, 0.6598], ["Ca", 0.9896, 0.1019, 0.6532], ["Ca", 0.7163, 0.8962, 0.7171], ["O", 0.0033, 0.0228, 0.9688], ["O", 0.5438, 0.5593, 0.6908], ["O", 0.6891, 0.8618, 0.6731], ["Ca", 0.0494, 0.2679, 0.7041], ["O", 0.5261, 0.0646, 0.6946], ["O", 0.0715, 0.9691, 0.6316], ["O", 0.6623, 0.817, 0.9661], ["O", 0.1776, 0.8935, 0.9132], ["O", 0.9706, 0.7068, 0.8608], ["Ca", 0.3213, 0.3697, 0.6605], ["O", 0.9509, 0.9954, 0.9199], ["O", 0.3328, 0.5739, 0.938], ["O", 0.7865, 0.5303, 0.9103], ["Ti", 0.5587, 0.0526, 0.8833], ["O", 0.4972, 0.9851, 0.9676], ["Ti", 0.3321, 0.4082, 0.943], ["O", 0.1992, 0.3108, 0.74], ["Ca", 0.8832, 0.1409, 0.8278], ["Ti", 0.3818, 0.9019, 0.7097], ["O", 0.9782, 0.4957, 0.6398], ["O", 0.8498, 0.1303, 0.7307], ["O", 0.4819, 0.9906, 0.5716], ["O", 0.4837, 0.4878, 0.9686], ["O", 0.4603, 0.4457, 0.9146], ["Ca", 0.7053, 0.542, 0.7171], ["O", 0.0106, 0.5563, 0.7454], ["Ca", 0.2676, 0.0325, 0.6547], ["Ca", 0.3521, 0.5489, 0.7211], ["Ca", 0.8587, 0.5258, 0.8281], ["O", 0.44, 0.6085, 0.642], ["O", 0.3442, 0.1624, 0.5733], ["O", 0.9021, 0.2123, 0.9184], ["Ca", 0.589, 0.4596, 0.6093], ["O", 0.7086, 0.101, 0.8603], ["O", 0.4628, 0.7978, 0.7233], ["Ti", 0.0046, 0.1577, 0.9419], ["Ca", 0.0783, 0.3481, 0.8897], ["O", 0.0093, 0.504, 0.9657], ["O", 0.0028, 0.9936, 0.5742], ["Ca", 0.0532, 0.7393, 0.7183], ["O", 0.9964, 0.4981, 0.5748], ["O", 0.6897, 0.2642, 0.636], ["O", 0.1808, 0.1535, 0.685], ["Ca", 0.1405, 0.0686, 0.8913], ["Ti", 0.325, 0.8282, 0.5939], ["Ca", 0.6416, 0.0378, 0.655], ["Ca", 0.8133, 0.3543, 0.9392], ["O", 0.1775, 0.2575, 0.9198], ["O", 0.5991, 0.1749, 0.912], ["O", 0.3964, 0.2541, 0.6301], ["O", 0.687, 0.4868, 0.8585], ["O", 0.1706, 0.8264, 0.5749], ["Ti", 0.6086, 0.6774, 0.6603], ["Ca", 0.3757, 0.0504, 0.9417], ["O", 0.8131, 0.0423, 0.6253], ["O", 0.7059, 0.3829, 0.748], ["O", 0.7245, 0.6574, 0.6353], ["O", 0.6855, 0.8217, 0.5736], ["Ti", 0.8673, 0.4773, 0.769], ["Ca", 0.8917, 0.8347, 0.7753], ["O", 0.3548, 0.6984, 0.5728], ["O", 0.2203, 0.6818, 0.6158], ["O", 0.7956, 0.4491, 0.6896], ["Ca", 0.8075, 0.9887, 0.8868], ["O", 0.8178, 0.1643, 0.5727], ["Ca", 0.6551, 0.9799, 0.5943], ["O", 0.8445, 0.1636, 0.9669], ["Ca", 0.5097, 0.1694, 0.6017], ["O", 0.8399, 0.6682, 0.9673], ["O", 0.8966, 0.3684, 0.7953], ["O", 0.216, 0.4715, 0.6883], ["Ca", 0.6608, 0.99, 0.9422], ["O", 0.6534, 0.3255, 0.9672], ["Ca", 0.1854, 0.1628, 0.6007], ["Ca", 0.9891, 0.2289, 0.766], ["O", 0.548, 0.8949, 0.9007], ["O", 0.2657, 0.9428, 0.731], ["Ca", 0.4426, 0.6491, 0.8977], ["O", 0.3933, 0.0379, 0.8711], ["O", 0.2098, 0.5982, 0.89], ["O", 0.1438, 0.3151, 0.6303], ["O", 0.1845, 0.8356, 0.9671], ["Ca", 0.8595, 0.8715, 0.6081], ["Ca", 0.6646, 0.6209, 0.9404], ["Ca", 0.214, 0.614, 0.658], ["O", 0.3243, 0.1804, 0.9668], ["Ca", 0.0019, 0.6404, 0.606], ["O", 0.8562, 0.2277, 0.6754], ["Ca", 0.7292, 0.2399, 0.7157], ["Ca", 0.9603, 0.3039, 0.6042], ["O", 0.1565, 0.3323, 0.5744], ["Ti", 0.8025, 0.6346, 0.8805], ["O", 0.8545, 0.7749, 0.7319], ["O", 0.1581, 0.3221, 0.9673], ["O", 0.7135, 0.7372, 0.8903], ["O", 0.9167, 0.0388, 0.7926]]}, "definitions": "The barrier for holes is the channel's valence edge less the insulator's, and that for electrons is the insulator's conduction edge less the channel's. By our own rule, the glass's valence edge passes over one filled level for every 20 anions, which in oxides usually puts it 0.2 to 0.7 eV under the highest, and with nitrogen can put it further. Its conduction edge passes over up to as many empty levels that are spread over fewer than ten atoms.", "run_times": ["r²SCAN and HSE06 on the channel's crystal (8 atoms): 8 s on 16 vCPUs (Intel Xeon).", "melt, quench and vibrations of the glass with PET-MAD, 6 runs (110 atoms): 1,774 to 5,575 s each on 4 vCPUs (AMD EPYC).", "r²SCAN relaxation of the glass in the DFT code, 6 runs (110 atoms): 183 to 879 s each on 16 vCPUs (Intel Xeon).", "levels of the glass in the DFT code, once with HSE06 and twice with dielectric-dependent PBE0, 6 runs (110 atoms): 366 to 695 s each on 16 vCPUs (AMD EPYC, Intel Xeon).", "melt and quench of the insulator on the channel with PET-MAD, 10 runs (279 atoms): 782 to 3,190 s each on 16 vCPUs (AMD EPYC, Intel Xeon).", "r²SCAN relaxation of the stack in the DFT code, 10 runs (375 atoms): 190 to 573 s each on 16 vCPUs (AMD EPYC, Intel Xeon)."]}